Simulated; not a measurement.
{"formula": "C22H12S2", "space_group": "P2_1", "property": "orbital make-up of the electronic states", "method": {"name": "r²SCAN+rVV10, with Löwdin's projections of the states", "program": "our DFT code", "known_error": "In our tests on 61 crystals, our DFT code and VASP agreed within 0.05 eV on a centre and 1 point on a share nine times in ten, but another choice of orbitals often changes a share by 10 to 60% of itself, and typically moves a centre by 0.1 eV, or by 0.3 for an early metal's d and 0.7 for a metal's p."}, "notes": ["Our DFT code projects the states on free atoms' orbitals, made orthogonal by Löwdin's method, and our own script averages over energy, so counts and shares are approximate.", "A shell's centre is the mean energy of the middle 80% of its filled states, over all its element's atoms, and its marks are the means around their 10% and 90% points. Its count includes its share of the bonds, so a formally empty shell has one too.", "Energies are from the valence-band top, and states are counted down to −12 eV, or −17 for C 2p and S 3p. A shell may have gaps between its marks, so its centre is a mean and needn't be a level. Weight in a distant band can pull a mark far out, and the centre too.", "The shares of the highest filled and the lowest empty state are means over any states that are degenerate with them. Those within 0.3 eV can differ, since a flatter band nearby can outweigh that state.", "The rest of the states lies in shells that aren't named, such as most elements' outer s, or in no orbital, as between the atoms."], "caution": "The crystal's structure or ground state is in some doubt; see the notes after the results.", "values": {"filled_shells": {"C 2p": {"electrons_per_atom": 3.1, "centre_eV": null, "lower_mark_eV": null, "upper_mark_eV": -2.1}, "H 1s": {"electrons_per_atom": 0.7, "centre_eV": -6.71, "lower_mark_eV": -10.5, "upper_mark_eV": -3.9}, "S 3p": {"electrons_per_atom": 3.9, "centre_eV": -4.41, "lower_mark_eV": -8.8, "upper_mark_eV": -1.0}}, "shares_within_0.3_eV_of_the_valence_band_top_percent": {"C 2p": 70, "S 3p": 29, "the rest": 1}, "shares_within_0.3_eV_of_the_conduction_band_bottom_percent": {"C 2p": 94, "S 3p": 2, "the rest": 4}, "shares_of_the_highest_filled_state_percent": {"C 2p": 66, "S 3p": 33, "the rest": 1}, "shares_of_the_lowest_empty_state_percent": {"C 2p": 93, "S 3p": 2, "the rest": 4}}, "structure": {"cell": {"a": 6.15, "b": 7.421, "c": 16.054, "beta": 92.18}, "sites": [["C", "2a", 0.0047, 0, 0.3679], ["C", "2a", 0.0329, 0.0259, 0.2821], ["C", "2a", 0.0853, 0.0943, 0.1117], ["C", "2a", 0.1059, 0.5103, 0.8612], ["C", "2a", 0.1311, 0.4772, 0.7781], ["C", "2a", 0.1529, 0.9872, 0.7506], ["C", "2a", 0.1652, 0.0543, 0.4252], ["C", "2a", 0.1696, 0.0568, 0.5139], ["C", "2a", 0.1788, 0.0244, 0.6677], ["C", "2a", 0.2296, 0.1073, 0.2542], ["C", "2a", 0.2496, 0.1405, 0.1679], ["C", "2a", 0.3043, 0.993, 0.8949], ["C", "2a", 0.3176, 0.6609, 0.1585], ["C", "2a", 0.3221, 0.0303, 0.8089], ["C", "2a", 0.3412, 0.6239, 0.0757], ["C", "2a", 0.3645, 0.1277, 0.3961], ["C", "2a", 0.3612, 0.1202, 0.5503], ["C", "2a", 0.3747, 0.1049, 0.6389], ["C", "2a", 0.396, 0.1556, 0.3129], ["C", "2a", 0.4601, 0.6506, 0.304], ["C", "2a", 0.4689, 0.0379, 0.9512], ["C", "2a", 0.4828, 0.6146, 0.2187], ["H", "2a", 0.0059, 0.9238, 0.7718], ["H", "2a", 0.1035, 0.1217, 0.046], ["H", "2a", 0.146, 0.4419, 0.6114], ["H", "2a", 0.1572, 0.9277, 0.9151], ["H", "2a", 0.1719, 0.727, 0.1793], ["H", "2a", 0.2326, 0.4705, 0.9063], ["H", "2a", 0.2143, 0.6623, 0.0305], ["H", "2a", 0.278, 0.4136, 0.7571], ["H", "2a", 0.3124, 0.7142, 0.3245], ["H", "2a", 0.3967, 0.205, 0.1473], ["H", "2a", 0.4525, 0.0077, 0.0168], ["H", "2a", 0.4554, 0.7163, 0.7084], ["S", "2a", 0.0104, 0.4795, 0.4137], ["S", "2a", 0.4519, 0.6833, 0.5223]], "relaxed_in": "r²SCAN+rVV10", "starting_structure": "a measured one from the Crystallography Open Database"}, "ground_state": {"method": "r²SCAN+rVV10", "program": "our DFT code", "energy_above_hull_meV_per_atom": 156, "magnetic_order": "none"}, "notes_on_the_results": {"notes": ["Part of C 2p lies far down, among the s bands, which pull its lower mark down to −12.7 eV, and can pull its centre too, which comes out at −6.25 eV, so neither is given as a value.", "The remaining notes are on the crystal's structure and ground state.", "In our tests on crystals of molecules, so narrow a gap in r²SCAN+rVV10 was typically 25 to 40% narrower than HSE06's, which may itself be too narrow."]}, "run_times": {"this_property": ["Our DFT code, r²SCAN+rVV10 single point with density of states (72 atoms, 48 k-points, 288-point k-mesh for the density of states): 9.8 min on 16 vCPUs (Intel Xeon)."]}}